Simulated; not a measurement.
{"formula": "Li6AuSn", "space_group": "R-3m", "property": "orbital make-up of the electronic states", "method": {"name": "r²SCAN, with Löwdin's projections of the states", "program": "our DFT code", "known_error": "In our tests on 61 crystals, our DFT code and VASP agreed within 0.05 eV on a centre and 1 point on a share nine times in ten, but another choice of orbitals often changes a share by 10 to 60% of itself, and typically moves a centre by 0.1 eV, or by 0.3 for an early metal's d and 0.7 for a metal's p."}, "notes": ["Our DFT code projects the states on free atoms' orbitals, made orthogonal by Löwdin's method, and our own script averages over energy, so counts and shares are approximate.", "A shell's centre is the mean energy of the middle 80% of its filled states, over all its element's atoms, and its marks are the means around their 10% and 90% points. Its count includes its share of the bonds, so a formally empty shell has one too.", "Energies are from the Fermi level, and states are counted down to −12 eV, or −17 for Sn 5s and Sn 5p. A shell may have gaps between its marks, so its centre is a mean and needn't be a level. Weight in a distant band can pull a mark far out, and the centre too.", "Densities of states are of both spins, and are converged to about 5%, except beside narrow peaks and in dips. Those at the Fermi level are averaged over about 0.1 eV, so beside a steep edge they take in its tail.", "These states are calculated without spin–orbit coupling, which would split Au 5d and Sn 5p."], "caution": "Some of these results are doubtful; see the notes after them.", "values": {"filled_shells": {"Au 5d": {"electrons_per_atom": 9.9, "centre_eV": -4.47, "lower_mark_eV": -4.6, "upper_mark_eV": -4.2}, "Sn 5s": {"electrons_per_atom": 1.6, "centre_eV": -7.11, "lower_mark_eV": -7.7, "upper_mark_eV": -4.1}, "Sn 5p": {"electrons_per_atom": 4.1, "centre_eV": -1.62, "lower_mark_eV": -2.9, "upper_mark_eV": -0.5}}, "states_at_the_fermi_level_per_eV_per_atom": 0.25, "mean_states_per_eV_per_atom_in_ranges_from_the_fermi_level": {"−1.5 to 0 eV": 0.3, "−0.3 to 0 eV": 0.24, "0 to 0.3 eV": 0.26, "0 to 1.5 eV": 0.26}, "shares_at_the_fermi_level_percent": {"Sn 5p": 33, "Au 5d": 2, "Sn 5s": 1, "the rest": 64}, "states_at_the_fermi_level_per_eV_per_atom_of_its_element": {"Au 5d": 0.032, "Sn 5s": 0.028, "Sn 5p": 0.66}}, "structure": {"cell": {"a": 4.577, "c": 22.016}, "sites": [["Li", "6c", 0, 0, 0.1209], ["Li", "6c", 0, 0, 0.2417], ["Li", "6c", 0, 0, 0.3712], ["Au", "3a", 0, 0, 0], ["Sn", "3b", 0, 0, 0.5]], "relaxed_in": "r²SCAN", "starting_structure": "a calculated one from the Alexandria database"}, "ground_state": {"method": "r²SCAN", "program": "our DFT code", "energy_above_hull_meV_per_atom": 12, "magnetic_order": "none"}, "notes_on_the_results": {"notes": ["Within 1.5 eV of the Fermi level the density of states, per eV and atom and averaged over about 0.1 eV, is highest (0.35) at −1.10 eV. Within 1.5 eV of the Fermi level it is lowest (0.21) at the upper end of that range.", "The rest of the states lies in shells that aren't named, such as most elements' outer s, or in no orbital, as between the atoms. At the Fermi level it is so large that the named shells are a poor description. Most metals' empty p shells aren't projected on, so their neighbours' counts and shares take in part of that weight."]}, "run_times": {"this_property": ["Our DFT code, r²SCAN single point with density of states (8 atoms, 9×9×9 k-mesh, 17×17×17 k-mesh for the density of states): 17 s on 16 vCPUs (Intel Xeon)."]}}